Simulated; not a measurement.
{"formula": "LaAlO3", "space_group": "P-1", "property": "orbital make-up of the electronic states", "method": {"name": "r²SCAN, with Löwdin's projections of the states", "program": "our DFT code", "known_error": "In our tests on 61 crystals, our DFT code and VASP agreed within 0.05 eV on a centre and 1 point on a share nine times in ten, but another choice of orbitals often changes a share by 10 to 60% of itself, and typically moves a centre by 0.1 eV, or by 0.3 for an early metal's d and 0.7 for a metal's p."}, "notes": ["Our DFT code projects the states on free atoms' orbitals, made orthogonal by Löwdin's method, and our own script averages over energy, so counts and shares are approximate.", "A shell's centre is the mean energy of the middle 80% of its filled states, over all its element's atoms, and its marks are the means around their 10% and 90% points. Its count includes its share of the bonds, so a formally empty shell has one too.", "What a shell has below the lowest energy that is counted, as in the 2s bands of N, O and F, is left out, so its count can be short.", "Energies are from the valence-band top, and states are counted down to −12 eV. A shell may have gaps between its marks, so its centre is a mean and needn't be a level. Weight in a distant band can pull a mark far out, and the centre too.", "The shares of the highest filled and the lowest empty state are means over any states that are degenerate with them. Those within 0.3 eV can differ, since a flatter band nearby can outweigh that state.", "The rest of the states lies in shells that aren't named, such as most elements' outer s, or in no orbital, as between the atoms. At the lowest empty state it is so large that the named shells are a poor description. Most metals' empty p shells aren't projected on, so their neighbours' counts and shares take in part of that weight.", "The d shell of La is wide enough to take in part of the neighbours' states, so its weight in the filled states can be too high.", "The f shell of La is empty in the free atom, so its count is mixed in from other states, and its weight in the filled states depends much on the projection.", "r²SCAN puts the empty f levels of La too low, so their share of the lowest empty states can be too high.", "The remaining notes are on the crystal's structure and ground state.", "The gap in r²SCAN is typically 20 to 30% too narrow, by our tests."], "structure": {"cell": {"a": 6.776, "b": 7.866, "c": 8.026, "alpha": 102.93, "beta": 92.7, "gamma": 93.4}, "sites": [["La", "2i", 0.0789, 0.2505, 0.0258], ["La", "2i", 0.2774, 0.4045, 0.6117], ["La", "2i", 0.3714, 0.9184, 0.6871], ["Al", "2i", 0.1485, 0.9782, 0.2963], ["Al", "2i", 0.1866, 0.6044, 0.3015], ["Al", "2i", 0.4132, 0.7229, 0.0353], ["O", "2i", 0.041, 0.4193, 0.313], ["O", "2i", 0.0404, 0.7831, 0.3356], ["O", "2i", 0.0478, 0.9471, 0.8097], ["O", "2i", 0.2253, 0.5731, 0.0791], ["O", "2i", 0.3083, 0.0918, 0.4631], ["O", "2i", 0.309, 0.926, 0.1225], ["O", "2i", 0.3576, 0.2496, 0.8484], ["O", "2i", 0.3803, 0.6397, 0.4555], ["O", "2i", 0.4307, 0.682, 0.8158]], "relaxed_in": "r²SCAN", "starting_structure": "a calculated one from the Alexandria database"}, "values": {"filled_shells": {"La 5d": {"electrons_per_atom": 1.1, "centre_eV": -2.01, "lower_mark_eV": -3.7, "upper_mark_eV": -0.7}, "La 4f": {"electrons_per_atom": 0.2, "centre_eV": -1.11, "lower_mark_eV": -2.9, "upper_mark_eV": -0.3}, "Al 3p": {"electrons_per_atom": 0.6, "centre_eV": -2.73, "lower_mark_eV": -4.0, "upper_mark_eV": -1.2}, "O 2p": {"electrons_per_atom": 5.0, "centre_eV": -1.62, "lower_mark_eV": -3.7, "upper_mark_eV": -0.4}}, "shares_within_0.3_eV_of_the_valence_band_top_percent": {"O 2p": 92, "La 5d": 2, "La 4f": 2, "Al 3p": 1, "the rest": 4}, "shares_within_0.3_eV_of_the_conduction_band_bottom_percent": {"La 4f": 67, "La 5d": 19, "O 2p": 3, "Al 3p": 2, "the rest": 9}, "shares_of_the_highest_filled_state_percent": {"O 2p": 92, "La 5d": 2, "La 4f": 1, "the rest": 4}, "shares_of_the_lowest_empty_state_percent": {"La 4f": 30, "La 5d": 18, "O 2p": 4, "Al 3p": 1, "the rest": 48}}, "ground_state": {"method": "r²SCAN", "program": "our DFT code", "energy_above_hull_meV_per_atom": 122, "magnetic_order": "none"}, "notes_on_the_results": {"notes": ["The remaining notes are on the crystal's structure and ground state.", "The crystal lies 122 meV per atom above another structure of this formula, a measured one (COD 1521190) in space group R-3c."]}, "run_times": {"this_property": ["Our DFT code, r²SCAN single point with density of states (30 atoms, 4×4×4 k-mesh, 448-point k-mesh for the density of states): 2.5 min on 16 vCPUs (Intel Xeon)."]}}